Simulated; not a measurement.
{"formula": "CrMoO4", "space_group": "Cmm2", "property": "surface energy and band edges", "of": {"face": "(1 1 2)", "termination": "4 O, with Mo at 0.63 Å beneath it as cut"}, "method": {"name": "r²SCAN on a slab, with HSE06 for the band edges that are marked so", "program": "dft"}, "notes": ["The cut breaks 7.9 Cr–O (1.95 to 1.96 Å) and 7.9 Mo–O (1.97 to 2.03 Å) bonds per nm², for the two new faces together.", "In r²SCAN+U (U = 1 eV on Cr and 2.7 eV on Mo) the crystal has a gap of 0.22 eV. Here it's relaxed and cut without the U, which our slabs keep only for closed shells, or for magnets with a clear gap. The slab's d or f electrons may still have settled in other orbitals than the crystal's, which isn't checked directly.", "The slab is bare and stoichiometric. A learned potential (PET-OMat) chose its cut and starting positions, from which r²SCAN relaxed it, with its middle held.", "The remaining notes are on the crystal's structure and ground state.", "r²SCAN can choose the wrong magnetic order, or give one to a crystal that really has none."], "caution": "Some of these results are doubtful; see the notes after them.", "values": {"surface_energy_J_per_m2": null, "ionisation_energy_eV": null, "electron_affinity_eV": null}, "structure": {"cell": {"a": 6.454, "b": 6.693, "c": 5.769}, "sites": [["Cr", "2a", 0, 0, 0], ["Cr", "2a", 0, 0, 0.497], ["Mo", "2b", 0, 0.5, 0.23], ["Mo", "2b", 0, 0.5, 0.7672], ["O", "4d", 0.2039, 0, 0.7496], ["O", "4d", 0.2053, 0, 0.2472], ["O", "4e", 0, 0.2835, 0.9985], ["O", "4e", 0, 0.3051, 0.4984]], "relaxed_in": "r²SCAN", "starting_structure": "a calculated one from the Materials Project", "slab": {"atoms": 192, "thickness_A": 19.6, "surface_cell": {"a": 9.3, "b": 11.76, "gamma": 68.5}}}, "ground_state": {"method": "r²SCAN", "program": "dft", "energy_above_hull_meV_per_atom": 17, "magnetic_order": "antiferromagnetic"}, "notes_on_the_results": {"notes": ["The slab, or the cell that it's set against, may not have kept the crystal's state of spins and orbitals, since the slab has under a quarter of that cell's gap. So its figures are unreliable, and none is given as a value.", "The remaining notes are on the crystal's structure and ground state.", "The crystal's structure is within 0.1 Å of space group Cmmm.", "The crystal's relaxation began in space group Cmmm with 6 atoms in the primitive cell, and didn't keep that symmetry.", "The crystal lies 17 meV per atom above another structure of this formula, one from our own calculations in space group C2/m.", "The pattern of the opposed spins is in doubt, since the order that was lowest in rougher runs seems to lack a change of structure by which the ground state gained.", "Against the structure on which the magnetic orders were first compared, the lowest one's relaxation shifts atoms by up to 0.11 Å.", "Without a U, the gap in r²SCAN of a compound with moments on an open d shell can be several times too narrow."], "on_the_method": {"known_error": "None applies, since it gives no value."}}, "run_times": {"this_property": ["The learned potential PET-OMat, first guess at the structure, which DFT may not use (24 atoms): 9 s on 4 vCPUs (Intel Xeon).", "The learned potential PET-OMat, screening and relaxations of candidate slabs, 5 runs: from 8 s (at most 96 atoms) to 8.8 min (at most 96 atoms, 7 faces) on 16 vCPUs, summing to 24 min.", "r²SCAN relaxation in a fixed cell, 3 runs (spin-polarised, cell with vacuum): from 8.7 min (96 atoms, 24 k-points, 8 steps) to 19 min (96 atoms, 8 k-points, 14 steps) on 16 vCPUs, summing to 37 min.", "r²SCAN single point, 4 runs (spin-polarised): from 36 s (24 atoms, 168 k-points) to 7.7 min (96 atoms, 45 k-points, cell with vacuum) on 16 vCPUs (AMD EPYC), summing to 13 min.", "r²SCAN single point (24 atoms, 160 k-points, spin-polarised): 68 s on 4 vCPUs (AMD EPYC 9R45).", "r²SCAN relaxation in a fixed cell (144 atoms, 24 k-points, spin-polarised, cell with vacuum, 9 steps): 5.6 min on 32 vCPUs (AMD EPYC).", "r²SCAN relaxation in a fixed cell, 3 runs (spin-polarised, cell with vacuum): from 1.9 min (72 atoms, 9 k-points, 10 steps) to 38 min (192 atoms, 6 k-points, 13 steps) on 16 vCPUs, summing to 46 min.", "r²SCAN single point, 7 runs (spin-polarised, cell with vacuum): from 56 s (96 atoms, 8 k-points) to 22 min (192 atoms, 12 k-points) on 16 vCPUs, summing to 49 min.", "HSE06 single point with band energies (24 atoms, 32 k-points, bands at 3 k-points, spin-polarised): 2.3 min on 16 vCPUs (Intel Xeon).", "r²SCAN single point with band energies (24 atoms, 32 k-points, bands at 1 k-point, spin-polarised): 18 s on 4 vCPUs (Intel Xeon).", "r²SCAN single point with band energies, 3 runs (spin-polarised): from 14 s (24 atoms, 75 k-points, bands at 1 k-point) to 10 min (192 atoms, 12 k-points, bands at 14 k-points, cell with vacuum) on 16 vCPUs, summing to 18 min.", "HSE06 single point (96 atoms, 8 k-points, spin-polarised, cell with vacuum): 15 min on 32 vCPUs (Intel Xeon).", "HSE06 single point, 2 runs (spin-polarised, cell with vacuum): 11 min (72 atoms, 6 k-points) and 24 min (120 atoms, 4 k-points) on 16 vCPUs (Intel Xeon).", "Together these used 71 vCPU-hours.", "These runs were for 3 cuts of its faces together."]}}